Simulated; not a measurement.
{"formula": "BaPt4In", "space_group": "F-43m", "property": "orbital make-up of the electronic states", "method": {"name": "r²SCAN, with Löwdin's projections of the states", "program": "our DFT code", "known_error": "In our tests on 61 crystals, our DFT code and VASP agreed within 0.05 eV on a centre and 1 point on a share nine times in ten, but another choice of orbitals often changes a share by 10 to 60% of itself, and typically moves a centre by 0.1 eV, or by 0.3 for an early metal's d and 0.7 for a metal's p."}, "notes": ["Our DFT code projects the states on free atoms' orbitals, made orthogonal by Löwdin's method, and our own script averages over energy, so counts and shares are approximate.", "A shell's centre is the mean energy of the middle 80% of its filled states, over all its element's atoms, and its marks are the means around their 10% and 90% points. Its count includes its share of the bonds, so a formally empty shell has one too.", "Energies are from the Fermi level, and states are counted down to −12 eV, or −17 for Ba 5p, In 5s and In 5p. A shell may have gaps between its marks, so its centre is a mean and needn't be a level. Weight in a distant band can pull a mark far out, and the centre too.", "Densities of states are of both spins, and are converged to about 5%, except beside narrow peaks and in dips. Those at the Fermi level are averaged over about 0.1 eV, so beside a steep edge they take in its tail.", "The rest of the states lies in shells that aren't named, such as most elements' outer s, or in no orbital, as between the atoms. Most metals' empty p shells aren't projected on, so their neighbours' counts and shares take in part of that weight.", "The empty d shell of Ba is projected on for the shares, and not for the counts.", "The d shell of Ba is wide enough to take in part of the neighbours' states, so its weight at the Fermi level can be too high.", "These states are calculated without spin–orbit coupling, which would split Ba 5p, In 5p and Pt 5d."], "values": {"filled_shells": {"Ba 5p": {"electrons_per_atom": 5.9, "centre_eV": -12.63, "lower_mark_eV": -12.8, "upper_mark_eV": -9.7}, "Pt 5d": {"electrons_per_atom": 9.1, "centre_eV": -2.82, "lower_mark_eV": -5.0, "upper_mark_eV": -1.0}, "In 5s": {"electrons_per_atom": 1.6, "centre_eV": -4.52, "lower_mark_eV": -7.2, "upper_mark_eV": -0.6}, "In 5p": {"electrons_per_atom": 1.7, "centre_eV": -3.76, "lower_mark_eV": -8.8, "upper_mark_eV": -1.3}}, "states_at_the_fermi_level_per_eV_per_atom": 0.3, "mean_states_per_eV_per_atom_in_ranges_from_the_fermi_level": {"−1.5 to 0 eV": 0.99, "−0.3 to 0 eV": 0.36, "0 to 0.3 eV": 0.27, "0 to 1.5 eV": 0.36}, "shares_at_the_fermi_level_percent": {"Pt 5d": 74, "In 5p": 6, "Ba 5d": 5, "In 5s": 2, "the rest": 13}, "states_at_the_fermi_level_per_eV_per_atom_of_its_element": {"Ba 5d": 0.087, "Pt 5d": 0.33, "In 5s": 0.031, "In 5p": 0.1}}, "structure": {"cell": {"a": 7.796}, "sites": [["Ba", "4a", 0, 0, 0], ["Pt", "16e", 0.6241, 0.6241, 0.6241], ["In", "4c", 0.25, 0.25, 0.25]], "relaxed_in": "r²SCAN", "starting_structure": "a calculated one from the Alexandria database"}, "ground_state": {"method": "r²SCAN", "program": "our DFT code", "energy_above_hull_meV_per_atom": 95, "magnetic_order": "none"}, "notes_on_the_results": {"notes": ["Within 1.5 eV of the Fermi level the density of states, per eV and atom and averaged over about 0.1 eV, is highest (2.93) at the lower end of that range. Within 1.5 eV of the Fermi level it is lowest (0.25) at +0.25 eV."]}, "run_times": {"this_property": ["Our DFT code, r²SCAN single point with density of states, 2 runs (6 atoms, 8×8×8 k-mesh, 15×15×15 k-mesh for the density of states): 50 to 54 s each on 4 vCPUs (Intel Xeon).", "Of these, the runs added for the analysis of the shells (methods run: r²SCAN) used 3.3 vCPU-minutes.", "Of these, the runs added for the analysis of the Fermi level (methods run: r²SCAN) used 3.6 vCPU-minutes.", "A calculation may also rest on runs that weren't added for it."]}}